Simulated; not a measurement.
{"formula": "LiMn2S4", "space_group": "P2/m", "property": "relaxed structure and formation energy", "method": {"name": "r²SCAN", "program": "dft", "known_error": "On magnetic metals in our tests, it missed measured formation enthalpies by 0.08 eV per atom and volumes by 2% on average. Its competing phases and elements may have used any of our builds. Put on one zero, their energies agreed within 0.13 meV per atom in nine of ten, but about one magnetic run in fifty ended in another state."}, "notes": ["A learned potential took the relaxation's first steps, and DFT finished it. No distortion of lower symmetry was looked for, except any that an order of spins or orbitals brings, so the crystal may be unstable against one.", "The hull is built from a list of measured and predicted phases of these elements, in the same method. Most of those were relaxed by a learned potential and then loosely by DFT, which in a few left the potential's cell as it was.", "In our tests the cohesive energies of 22 transition metals missed by 0.4 eV per atom on average, and a compound carries its elements' errors in proportion.", "The states at the Fermi level are averaged over about 0.1 eV.", "A label such as Mn1 counts that element's sites, in the structure's order.", "The formation energy is relative to bcc Li, antiferromagnetic δ-Mn (lower in r²SCAN than its usual form) and orthorhombic S₈.", "Without a U, r²SCAN can turn an insulating sulfide or selenide with moments into a metal, as r²SCAN did GaV₄S₈ in our tests, though most such metals had no gap in HSE06 either.", "r²SCAN can give a metal moments that are too large, or that the real one lacks, and can choose the wrong order."], "caution": "Some of these results are doubtful; see the notes after them.", "values": {"formation_energy_eV_per_atom": -0.978, "energy_above_hull_meV_per_atom": 24, "cohesive_energy_eV_per_atom": 3.81, "band_gap_eV": 0.0, "states_at_fermi_level_per_eV_per_atom": 0.21, "unenhanced_sommerfeld_coefficient_mJ_per_K2_per_mol_of_atoms": 0.5, "density_g_per_cm3": 3.22, "volume_Å3_per_atom": 18.04, "magnetic_order": "antiferromagnetic", "kind_of_order_is_decided_in_this_method": true, "net_moment_μB_per_formula_unit": 0.0, "dimensions_of_bonding": 3, "is_polar": false, "nearest_neighbours_Å": {"Mn–S": 2.35, "Li–S": 2.55}, "neighbours": {"Li": "6 S (2 at 2.55 and 4 at 2.63 Å) [LiS₆ octahedron, angles 80 to 100°]", "Mn1": "6 S (4 at 2.35 and 2 at 2.38 Å) [MnS₆ octahedron]", "Mn2": "6 S (4 at 2.36 and 2 at 2.55 Å) [MnS₆ octahedron, angles 86 to 94°]", "S1": "3 Mn (2 at 2.36 and 1 at 2.38 Å) and 1 Li at 2.55 Å", "S2": "3 Mn (2 at 2.35 and 1 at 2.55 Å) and 2 Li at 2.63 Å"}, "shortest_distances_of_other_pairs_Å": {"Li–Mn": 3.09, "Li–Li": 3.38, "Mn–Mn": 3.38}, "lowest_mixture_of_other_formulas": [{"formula": "LiMnS2", "space_group": "Pnnm", "share_of_atoms": 0.571, "formation_energy_eV_per_atom": -1.166, "structure_is_from": "our own calculations"}, {"formula": "MnS2", "space_group": "P-3m1", "share_of_atoms": 0.429, "formation_energy_eV_per_atom": -0.782, "structure_is_by_analogy": true}], "energy_above_that_mixture_meV_per_atom": 24}, "structure": {"cell": {"a": 6.066, "b": 3.38, "c": 6.171, "beta": 93.69}, "sites": [["Li", "1a", 0, 0, 0], ["Mn", "1c", 0, 0, 0.5], ["Mn", "1h", 0.5, 0.5, 0.5], ["S", "2m", 0.3164, 0, 0.2917], ["S", "2n", 0.1612, 0.5, 0.7236]], "relaxed_in": "r²SCAN", "before_relaxation": {"source": "a guess, made by putting other elements into another crystal's structure, and relaxing or resizing it with learned potentials", "space_group": "P2/m", "cell": {"a": 5.945, "b": 3.448, "c": 6.084, "beta": 90.31}, "sites": [["Li", "1a", 0, 0, 0], ["Mn", "1c", 0, 0, 0.5], ["Mn", "1h", 0.5, 0.5, 0.5], ["S", "2m", 0.3286, 0, 0.2843], ["S", "2n", 0.1625, 0.5, 0.7254]]}}, "notes_on_the_results": {"notes": ["Through its 6 S, Li shares faces with 2 Mn, edges with 2 Li, and corners with 12 Mn. Through its 6 S, Mn1 shares faces with 2 Li, edges with 6 Mn, and corners with 4 Li. Through its 6 S, Mn2 shares edges with 6 Mn, and corners with 8 Li.", "Another structure of this formula, one from the Materials Project in space group Fd-3m, is level with the crystal, and has nearly the same volume.", "In its magnetic order, a distortion strains the crystal by up to 0.4%, which is averaged out in the structure that is given.", "It has no gap, as the valence and conduction bands overlap, by at least 0.34 eV."]}, "run_times": {"relaxation_and_ground_state": ["The learned potential PET-OMat, first guess at the structure, which DFT may not use (7 atoms): 8 s on 4 vCPUs (Intel Xeon).", "r²SCAN single point, 9 runs (7 atoms, spin-polarised): from 13 s (80 k-points) to 31 s (288 k-points, light settings) on 4 vCPUs (Intel Xeon), summing to 3.9 min.", "r²SCAN single point, 21 runs (spin-polarised): from 6 s (14 atoms, 120 k-points, light settings) to 1.9 min (28 atoms, 240 k-points) on 16 vCPUs, summing to 8.6 min.", "r²SCAN relaxation, 6 runs (spin-polarised): from 17 s (7 atoms, 288 k-points, 8 steps) to 1.7 min (28 atoms, 72 k-points, 9 steps) on 16 vCPUs, summing to 4.2 min.", "r²SCAN single point with band energies, 3 runs (14 atoms, 480 k-points, spin-polarised): from 37 s (bands at 22 k-points) to 68 s (bands at 514 k-points) on 16 vCPUs (Intel Xeon), summing to 2.4 min.", "Together these used 4.3 vCPU-hours."]}}